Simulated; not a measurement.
{"formula": "Y3Sb2Se", "space_group": "P-3m1", "property": "plasma frequency and Fermi velocity", "method": {"name": "r²SCAN+rVV10", "program": "The DFT code and BoltzTraP2 26.3.1", "known_error": "In our tests on 28 metals, its plasma frequencies missed the measured ones by 13% in the median and were mostly too high, most of all in the magnets Fe and FeSn, at 1.7 and 2.6 times the measured."}, "notes": ["BoltzTraP2 interpolated the bands from 362 irreducible k-points. The sums over the Fermi surface are at 300 K, without spin–orbit coupling. The plasma frequency is Drude's, unscreened. All electrons are taken to have one mean free path λ, which isn't calculated. Correlations that make electrons heavier are left out."], "values": {"plasma_frequency_eV": 3.65, "rms_fermi_velocity_1e5_m_per_s": 7.05, "resistivity_times_mean_free_path_1e-16_ohm_m2": 26.6, "lowest_plasma_frequency_eV": 3.04, "highest_plasma_frequency_eV": 3.91, "resistivity_times_mean_free_path_along_best_axis_1e-16_ohm_m2": 23.3, "resistivity_times_mean_free_path_along_worst_axis_1e-16_ohm_m2": 37.2}, "structure": {"cell": {"a": 4.275, "c": 10.446}, "sites": [["Y", "1a", 0, 0, 0], ["Y", "2d", "1/3", "2/3", 0.3422], ["Sb", "2d", "1/3", "2/3", 0.8264], ["Se", "1b", 0, 0, 0.5]], "relaxed_in": "r²SCAN+rVV10", "starting_structure": "a calculated one from the Open Quantum Materials Database"}, "ground_state": {"method": "r²SCAN+rVV10", "program": "dft", "energy_above_hull_meV_per_atom": 10, "magnetic_order": "none"}, "notes_on_the_results": {"notes": ["The plasma frequency is 3.91 eV in the ab plane and 3.04 along c, with a root mean square of 3.65. On their own k-mesh, these sums have 0.28 states per eV and atom at the Fermi level.", "The resistivity times λ is 23.3 × 10⁻¹⁶ Ω m² in the ab plane and 37.2 along c, with a harmonic mean of 26.6.", "The remaining notes are on the crystal's structure and ground state.", "The crystal lies 10 meV per atom above another structure of this formula, one from OQMD in space group Immm."]}, "run_times": {"this_property": ["r²SCAN+rVV10 single point with band energies, 2 runs (6 atoms, 243 k-points): 11 s (bands at 119 k-points) and 13 s (bands at 68 k-points) on 4 vCPUs (AMD EPYC).", "r²SCAN+rVV10 single point with band energies, 3 runs (6 atoms, 243 k-points): from 7 s (bands at 362 k-points) to 13 s (bands at 320 k-points) on 16 vCPUs (AMD EPYC), summing to 30 s.", "BoltzTraP2, band interpolation and Boltzmann transport, 3 runs (6 atoms, 3 bands): from 4 s (68 irreducible k-points) to 5 s (119 irreducible k-points) on 4 vCPUs (AMD EPYC), summing to 13 s.", "Together these used 10 vCPU-minutes."]}}